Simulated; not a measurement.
{"formula": "Nb2Fe3Ir", "space_group": "R-3m", "property": "Mössbauer parameters", "of": {"nucleus": "193Ir"}, "method": {"name": "r²SCAN", "program": "dft", "known_error": "These runs use the DFT code's usual PAW data, as the ground state did."}, "notes": ["The hyperfine field rests on the calculated magnetic order, leaves out its orbital and dipolar parts, which can be as large, and isn't given as a value. It has hardly been tested at this nucleus, and may be several times off.", "Spin–orbit coupling is left out, which can move the gradients at and beside Ir. In our tests it moved some heavy elements' by next to nothing, and Bi's in Bi₂Se₃ by over half.", "The gradients are those of the magnetic state, whose order, uneven filling of the orbitals or slight distortion can give a site a gradient or an asymmetry that the structure's symmetry forbids.", "The remaining notes are on the crystal's structure and ground state.", "r²SCAN puts the magnetic metals Cr, Fe and Co too low in energy beside many of their compounds, so one that has been made can seem unstable, most of all where that element is among its competing phases.", "r²SCAN can give a metal moments that are too large, or that the real one lacks, and can choose the wrong order."], "structure": {"cell": {"a": 4.88, "c": 12.518}, "sites": [["Nb", "6c", 0, 0, 0.3734], ["Fe", "9d", 0.5, 0, 0.5], ["Ir", "3a", 0, 0, 0]], "relaxed_in": "r²SCAN", "starting_structure": "a calculated one from the Alexandria database"}, "values": {"sites": {"Ir": {"isomer_shift_mm_per_s": 1.88, "quadrupole_splitting_mm_per_s": -0.94, "Vzz_1e21_V_per_m2": -6.12, "asymmetry": 0, "Vzz_axis": "along c", "contact_hyperfine_field_T": null}}}, "ground_state": {"method": "r²SCAN", "program": "dft", "energy_above_hull_meV_per_atom": 55, "magnetic_order": "antiferromagnetic"}, "notes_on_the_results": {"notes": ["The parameters are for atoms at rest. Velocities are for the γ ray of 73 keV. The splitting has the sign of eQVzz, for the ground level's tabulated quadrupole moment Q of +751 mb (Stone, IAEA, INDC(NDS)-0833, 2021).", "At Ir the calculation gives a contact hyperfine field of zero.", "By Löwdin's projections in the DFT code, Ir's d orbitals hold 7.92 electrons, and dxy + dx²−y² − (dxz + dyz)/2 − dz² is +0.01, with z along the axis of Vzz. These counts move charge from anions to cations, so they compare only between sites with like neighbours, and to about 0.03 electron. A positive imbalance makes Vzz more positive, but uneven p orbitals, which aren't counted, often outweigh it.", "The isomer shift is against Ir metal, from the density at the nucleus by a straight line that is fitted to the measured shifts of 7 sites. So few sites make the known error itself unsure, and five of them are complex ions, which we calculated in salts of our own choice."]}, "run_times": {"this_property": ["r²SCAN single point with electric field gradients (12 atoms, 1,323 k-points, spin-polarised): 38 s on 16 vCPUs (AMD EPYC).", "r²SCAN single point with electric field gradients on a coarser k-mesh as a check (12 atoms, 500 k-points, spin-polarised): 1.7 min on 4 vCPUs (Intel Xeon).", "r²SCAN single point (12 atoms, 500 k-points, spin-polarised): 22 s on 16 vCPUs (AMD EPYC).", "Together these used 23 vCPU-minutes."]}}